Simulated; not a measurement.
{"formula": "HfTiO4", "space_group": "I4_1/a", "property": "point defect", "of": {"defect": "Fe on Hf's site"}, "method": {"name": "r²SCAN supercell at one k-point, searched from several starting structures in PBEsol, corrected for its size, and set against HSE06's band edges", "program": "VASP 6.6.1, with our DFT code for the band edges and the permittivity, and pydefect 0.10.1 for the correction", "known_error": "Twenty-nine levels of Ti to Cu, nearly all in tetrahedral semiconductors, were 0.2 eV from measured ones on average, but both in gaps of over 3.5 eV were 0.8 too high; formation energies were 0.5 eV off for Schottky and Frenkel pairs, nearly all in halides, and a like calculation of neutral oxygen vacancies was 0.8 eV off."}, "notes": ["Charges from +4 to −4 were calculated, in a supercell of 96 atoms whose images lie 9.9 Å apart. There, at one mean-value k-point, away from Γ, VASP relaxed 55 defect structures with PBEsol, and then, with r²SCAN, the best at each charge that the defect held. A relaxation stops, often at its first step in the second functional, once it is predicted to gain under 4 meV more in the first or 8 meV in the second, and that gain is counted. One that runs out of steps may have up to 50 meV left. The size correction (after Kumagai and Oba) uses a static permittivity of 16 to 34 by axis.", "Only the nearest neighbours are listed, so longer bonds may be left out. In such a compound of Ti, HSE06's gap may be too wide as well as too narrow, and the levels' depths err with it. The edges' error also passes into the formation energies of charged states, and of those with a shallow or localised carrier.", "The remaining notes are on the crystal's structure and ground state.", "In a wide-gap oxide of Ti, V, Nb, Ta, Mo or W, the gap in r²SCAN is typically 0 to 15% below the measured edge of absorption, by our tests."], "caution": "Some of these results are doubtful; see the notes after them.", "structure": {"origin_choice": 2, "cell": {"a": 4.944, "c": 10.421}, "sites": [["Hf", "4a", 0, 0.25, 0.125], ["Ti", "4b", 0, 0.25, 0.625], ["O", "16f", 0.1862, 0.0172, 0.2885]], "relaxed_in": "r²SCAN", "starting_structure": "a calculated one from the Alexandria database"}, "values": {"host_band_gap_eV": 4.97, "stable_charges": null, "transition_levels": [{"charges": "-3/-4", "above_valence_band_eV": null, "below_conduction_band_eV": null}], "growth_for_these_energies": {"favours_the_defect": "most", "chemical_potentials_from_elements_at_0_K_eV": {"Fe": -2.57, "Hf": -9.21}, "in_equilibrium_with": ["the phases into which the crystal would decompose, in its place", "O₂ gas at 1000 K and 1 bar", "solid HfO₂ from the Materials Project", "solid Fe₂O₃ from the Materials Project"]}}, "ground_state": {"method": "r²SCAN", "program": "our DFT code", "energy_above_hull_meV_per_atom": 19, "magnetic_order": "none"}, "notes_on_the_results": {"notes": ["Aligned by the mean electrostatic potential, HSE06's valence-band top lies 0.67 eV below r²SCAN's, and its conduction-band bottom 0.64 eV above r²SCAN's, whose gap is 3.66 eV with the supercell's settings. These values leave out spin–orbit coupling, which hardly changes the ground state's gap. Unless it is said below, a deep level stays put while those edges move, so its depth changes by that edge's shift.", "The level (−3/−4) isn't given: a further hole may well be held like the one before it, but this method can't show how deeply. Whatever that state's energy, the charges −2 and −4 cross 4.96 eV above the valence-band top and 0.00 eV below the conduction-band bottom.", "At a charge of −2, with four unpaired electrons and 93% of the atoms' spin on one Fe, it has 6 O at 2.07 to 2.19 Å, where Hf had 8 O at 2.13 to 2.25 Å (of which 2 O are now 2.85 Å away). At a charge of −1, with five unpaired electrons and 85% of the atoms' spin on one Fe, it has 6 O at 1.98 to 2.12 Å, where Hf had 8 O at 2.13 to 2.25 Å (of which 2 O are now 2.88 Å away). At a charge of 0, with four unpaired electrons and 86% of the atoms' spin on one Fe, it has 6 O at 1.85 to 2.13 Å, where Hf had 8 O at 2.13 to 2.25 Å (of which 2 O are now 3.02 to 3.05 Å away), and lies 0.4 Å off the site. At a charge of −4, with two unpaired electrons and 67% of the atoms' spin on one Fe, it has 4 O at 1.91 to 2.34 Å, where Hf had 8 O at 2.13 to 2.25 Å (of which 4 O are now 2.78 to 3.24 Å away), and lies 1.0 Å off the site. At a charge of +1, with three unpaired electrons and 84% of the atoms' spin on one Fe, it has 6 O at 1.82 to 1.92 Å, where Hf had 8 O at 2.13 to 2.25 Å (of which 2 O are now 3.09 to 3.15 Å away), and lies 0.5 Å off the site, and 5 O atoms have moved 0.5 to 0.7 Å off their sites.", "At a charge of +4 it or the atoms near it can rearrange, but the best such structure that was found misses being stable by 0.06 eV where it comes nearest: it has 6 O at 1.76 to 2.00 Å, where Hf had 8 O at 2.13 to 2.25 Å (of which 2 O are now 2.68 to 3.11 Å away), and lies 0.5 Å off the site, and one O atom has moved 1.7 Å off its site, and two O have formed a bond of 1.36 Å.", "These energies put the crystal 19 meV per atom above its competing phases of other formulas, which is within the functional's error, so it is taken as level with them, which narrows the chemical potentials' range or fixes them.", "The following capture's numbers are only for information, and aren't settled, since the energy of one of its two charges isn't. At a charge of −2 the defect can capture a hole from the valence-band top, which frees 3.33 eV. The atoms then move, by 1.8 amu^½ Å in mass-weighted distance, and give 0.63 eV to phonons, so the emission peaks at 2.70 eV. Of that relaxation, 0.28 eV is the correction for the cell's size, mostly for the ions' polarisation beyond it. The motion and its forces are only those within the cell. By the forces that set off that motion, the phonons' mean energy is 76 meV, and so the Huang–Rhys factor is 8.3. That makes the band 0.51 eV wide at half its height in the cold, and 0.54 eV at 300 K. The two states' parabolas cross 2.9 eV up, which is the classical barrier to capture without light. Any error in HSE06's gap passes into these energies.", "At a charge of −4 at least one starting structure didn't settle, or rearranged the whole cell, and is left out. Where Fe has a partly filled d or f shell, its levels are less sure, since r²SCAN misplaces such a shell. At a charge of +2 a state with four unpaired electrons lay lowest in PBEsol, but had some of its charge in a band. So the one that was kept, with no unpaired electrons, may be an excited state, and that charge more stable than it seems. At a charge of +4 a state with two unpaired electrons lay lowest in PBEsol, but had some of its charge in a band. So the one that was kept, with no unpaired electrons, may be an excited state, and that charge more stable than it seems. At a charge of −4 a state with four unpaired electrons lay lowest in PBEsol, but had some of its charge in a band. So the one that was kept, with two unpaired electrons, may be an excited state, and that charge more stable than it seems.", "These further numbers aren't settled. A state at a charge of −3 isn't counted, since some of the charge is in a band. If it is counted, then by r²SCAN's own states, at +4, +3, +2, +1, 0, −1, −2, −3 and −4, (−2/−3) lies 0.16 eV below the conduction-band bottom, and (−3/−4) lies 0.16 eV inside the conduction band. A carrier in a wide orbital is counted from its band edge there, and moves with it from r²SCAN to HSE06. The energy of so spread an electron depends on the cell. At its one k-point, the perfect crystal's lowest empty level lies 0.00 eV above the conduction-band bottom.", "The closed shell at a charge of +2 came out unstable beside a stable open one, from whose structure it wasn't started. So a lower form or spin of it may have been missed, and its energy and levels aren't settled. That charge may be the lowest in mid-gap, so the energy there isn't settled. Whether a charge more positive than −3 is stable isn't known, since that turns on an energy that this method can't give.", "These numbers aren't settled, and are only for information. The charges that came out stable are +3, +1, 0, −1, −2 and −4. With the Fermi level at the valence-band top, the formation energy came out at 0.32 eV at a charge of +4, 0.25 eV at +3, 1.66 eV at +2, 0.74 eV at +1, 2.00 eV at 0, 3.31 eV at −1, 6.64 eV at −2 and 16.32 eV or less at −3. A bound isn't a run's energy, but that of the next charge with a weakly bound carrier added. Counted from the valence-band top, the runs put the level (+3/+1) at 0.24 eV, the level (+1/0) at 1.27 eV, the level (0/−1) at 1.31 eV, the level (−1/−2) at 3.33 eV and the level (−2/−4) at 4.96 eV. In mid-gap the formation energy came out at 0.83 eV.", "O₂ is taken as no richer than at 1000 K and 1 bar, and all else is at 0 K. With the Fermi level less than 0.82 eV below the conduction-band bottom its energy is below zero, so it would form until it had pushed the Fermi level back."]}, "run_times": {"this_property": ["Our DFT code, r²SCAN single point (12 atoms, 75 k-points): 7 s on 4 vCPUs (Intel Xeon).", "Our DFT code, HSE06 single point with band energies (12 atoms, 4×4×4 k-mesh, bands at 3 k-points): 39 s on 16 vCPUs (AMD EPYC).", "Our DFT code, r²SCAN single point with band energies (12 atoms, 147 k-points, bands at 4 k-points): 9 s on 4 vCPUs (AMD EPYC).", "Our DFT code, r²SCAN DFPT Γ-point phonons, permittivity and Born charges with their ground state (12 atoms, 75 k-points, further k-points of its own for the field's response): 19 s on 16 vCPUs (AMD EPYC).", "pydefect, finite-size charge corrections, 63 runs: 2 to 5 s each on 4 vCPUs, summing to 2.7 min.", "Its runs, timed or not, include those on the perfect crystal, and any on an element, but not those behind its hull of competing phases."]}}